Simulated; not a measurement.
{"formula": "BaAg3Sn", "space_group": "Imma", "property": "Mössbauer parameters", "of": {"nucleus": "119Sn"}, "method": {"name": "r²SCAN", "program": "dft", "known_error": "In our tests its isomer shifts missed 27 measured ones by 0.12 mm/s on average, and its splittings were typically a quarter off, and too large for tin(II)."}, "notes": ["The parameters are for atoms at rest. Velocities are for the γ ray of 23.87 keV. The splitting has the sign of eQVzz, for the excited level's tabulated quadrupole moment Q of −132 mb (Stone, IAEA, INDC(NDS)-0833, 2021).", "The isomer shift is against CaSnO₃ or SnO₂, from the density at the nucleus by a straight line that is fitted to the measured shifts of 27 sites. How well it ranks similar crystals hasn't been tested.", "Spin–orbit coupling is left out, which can move the gradients at and beside Sn. In our tests it moved some heavy elements' by next to nothing, and Bi's in Bi₂Se₃ by over half.", "Where the asymmetry is near 1, the signs and Vzz's axis say little."], "caution": "The crystal's structure or ground state is in some doubt; see the notes after the results.", "values": {"sites": {"Sn": {"isomer_shift_mm_per_s": 1.85, "quadrupole_splitting_mm_per_s": 0.67, "Vzz_1e21_V_per_m2": 7.01, "asymmetry": 0.98}}}, "structure": {"cell": {"a": 5.737, "b": 10.159, "c": 9.376}, "sites": [["Ba", "4e", 0, 0.25, 0.4522], ["Ag", "4e", 0, 0.25, 0.8397], ["Ag", "8g", 0.25, 0.5228, 0.25], ["Sn", "4a", 0, 0, 0]], "relaxed_in": "r²SCAN", "starting_structure": "a calculated one from the Alexandria database"}, "ground_state": {"method": "r²SCAN", "program": "dft", "energy_above_hull_meV_per_atom": 99, "magnetic_order": "none"}, "notes_on_the_results": {"notes": ["At Sn the asymmetry is so near 1 that the quadrupole splitting and Vzz have no sign.", "By Löwdin's projections, Sn's valence shell holds 1.52 s and 3.36 p electrons, of which the p orbital along the axis of Vzz holds 1.05 electrons, and the two across it 1.16 each on average. These counts move charge from anions to cations, so they compare only between sites with like neighbours, and to about 0.03 electron. In our tests an imbalance of under 0.2 electron followed the gradient poorly. In a few test crystals an s electron was worth about +3.6 mm/s of shift, and a p electron −0.4.", "The remaining notes are on the crystal's structure and ground state.", "Another structure of this formula, one from Alexandria in space group I4mm, lies 38 meV per atom below the crystal."]}, "run_times": {"this_property": ["r²SCAN single point with electric field gradients, 2 runs (10 atoms): 28 s (768 k-points) and 42 s (1,440 k-points) on 16 vCPUs (Intel Xeon).", "r²SCAN single point (10 atoms, 360 k-points): 86 s on 4 vCPUs (Intel Xeon).", "Together these used 24 vCPU-minutes."]}}